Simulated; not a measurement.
{"formula": "Fe3Ga", "space_group": "Fm-3m", "property": "relaxed structure and ground state", "method": {"name": "vdW-DF3-opt2", "program": "VASP 6.6.1", "in_general": "The crystal is relaxed with density functional theory in VASP, a plane-wave PAW code, using vdW-DF3-opt2, a nonlocal van der Waals functional, with spin. DFT starts from a learned potential's guess (PET-MAD or PET-OMat) where that lies near the starting structure, and from the starting structure too where the guess goes far. A few collinear magnetic orders are tried wherever a moment survives, and the relaxation keeps the starting symmetry unless such an order lowers it. All this is at 0 K, for perfectly ordered crystals, without zero-point energy, spin–orbit coupling or a Hubbard U. VASP gives the energies, forces and stresses, and our own optimiser moves the atoms and the cell, with the stress corrected for the finite cutoff.", "caveats": ["This functional's exchange is a GGA's, which makes a magnetic insulator's gap far too narrow, or closes it. In our test rev-vdW-DF2 gave NiCl₂ 1.0 eV, where HSE06 gave 4.2.", "Fe–Ga crystals of this composition are usually body-centred cubic, and only partly ordered. This is their fully ordered form, in Fm-3m, with the same cubic axes."]}, "notes": ["This functional's exchange is a GGA's, which makes a magnetic insulator's gap far too narrow, or closes it. In our test rev-vdW-DF2 gave NiCl₂ 1.0 eV, where HSE06 gave 4.2."], "structure": {"cell": {"a": 5.706}, "sites": [["Fe", "4a", 0, 0, 0], ["Fe", "8c", 0.25, 0.25, 0.25], ["Ga", "4b", 0.5, 0.5, 0.5]], "relaxed_in": "vdW-DF3-opt2", "starting_structure": "a calculated one from the Materials Project", "before_relaxation": {"space_group": "Fm-3m", "cell": {"a": 5.783}, "sites": [["Fe", "4a", 0, 0, 0], ["Fe", "8c", 0.25, 0.25, 0.25], ["Ga", "4b", 0.5, 0.5, 0.5]]}}, "values": {"volume_Å3_per_atom": 11.61, "density_g_per_cm3": 8.48, "formation_energy_eV_per_atom": -0.086, "band_gap_eV": 0.0, "magnetic_order": "ferromagnetic", "net_spin_moment_μB_per_formula_unit": 5.97, "largest_atomic_spin_moment_μB": 2.41}, "notes_on_the_results": {"notes": ["Relaxed Fe₃Ga: space group Fm-3m, 4 atoms in the primitive cell, 11.61 Å³ per atom, 8.48 g/cm³", "Neighbours: Fe1 has 8 Fe at 2.47 Å and 6 Ga at 2.85 Å. Fe2 has 10 Fe (4 at 2.47 and 6 at 2.85 Å) and 4 Ga at 2.47 Å. Ga has 14 Fe (8 at 2.47 and 6 at 2.85 Å).", "Formation energy: −0.086 eV per atom, from ferromagnetic bcc Fe (space group Im-3m) and α-Ga (space group Cmce).", "Magnetism: ferromagnetic, with a net moment of 5.97 μB per formula unit (μ₀M = 1.497 T). The moments within atomic spheres, whose radii are about 0.4 of each atom's shortest bond and so grow with it, are Fe1 2.41, Fe2 1.87, Ga −0.06 μB.", "This is the lowest state found from 14 collinear starts. On the structure relaxed from parallel spins, rougher runs with fewer k-points give the states these energies in meV per Fe, by the share of pairs that are opposed: parallel, 0; 1/4 of Fe1–Fe2 at 2.47 Å and half of Fe2–Fe2 at 2.86 Å, +61; 1/4 of Fe1–Fe2 at 2.47 Å and 1/3 of Fe2–Fe2 at 2.86 Å, +71. With each relaxed and with the full k-points, the best other state of this shape lies 54 meV per Fe higher. One opposed order ends in a cell of another shape, which differs from this one by a strain of up to 8%, and lies 49 meV per Fe above this state. That isn't a coupling of the spins, and isn't counted as one. An order that turns over less often, as with two layers up and two down, or unevenly, as with one spin in four, lies closer to parallel spins, at +49 meV per Fe with the full k-points, but isn't counted as the best other state. The list leaves out further states, from +94 up.", "Band gap (vdW-DF3-opt2): none, so it is a metal. The density of states at the Fermi level, averaged over about 0.1 eV, is 0.68 per eV per atom. Its spin polarisation is 43%, in favour of the minority spin."]}, "run_times": {"this_calculation": ["VASP, vdW-DF3-opt2 single point, 16 runs: from 22 s (4 atoms, 8×8×8 k-mesh, light settings) to 9.8 min (4 atoms, 8×8×8 k-mesh, spin-polarised, light settings) on 16 vCPUs, summing to 31 min.", "VASP, vdW-DF3-opt2 single point, 2 runs (16 atoms, spin-polarised): 4.7 min (128 k-points, light settings) and 10 min (240 k-points) on 32 vCPUs (AMD EPYC).", "The learned potential PET-OMat, finite-difference Hessian to precondition DFT's relaxation, 6 runs: from 8 s (4 atoms) to 17 s (16 atoms) on 4 vCPUs (AMD EPYC), summing to 72 s.", "VASP, vdW-DF3-opt2 relaxation, 3 runs (spin-polarised): from 77 s (4 atoms, 432 k-points, 2 steps) to 7.0 min (8 atoms, 242 k-points, 4 steps) on 16 vCPUs, summing to 11 min.", "VASP, vdW-DF3-opt2 relaxation, 3 runs (16 atoms, spin-polarised): from 12 min (108 k-points, 3 steps) to 30 min (108 k-points, 8 steps) on 32 vCPUs (AMD EPYC), summing to 56 min.", "VASP, vdW-DF3-opt2 single point with band energies (4 atoms, 13×13×13 k-mesh, bands at 96 k-points, spin-polarised): 91 s on 16 vCPUs (AMD EPYC).", "Together these used 50 vCPU-hours."]}}